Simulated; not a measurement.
{"formula": "CaAg2F8", "space_group": "I422", "property": "Bader charges", "method": {"name": "r²SCAN, with Bader's analysis of the density", "program": "our DFT code", "known_error": "In our tests on over 100 crystals, our DFT code's and VASP's mean charges of an element differed by 0.01 e in the median, and by about 0.3 e at most, in perchlorates, where our DFT code's match a calculation with all the electrons."}, "notes": ["A Bader charge is not an oxidation state: in a salt it's usually smaller, and in an alloy it also counts how the atoms share the space.", "Our own script averages the atoms' charges, and gives any maximum of the density on a bond between two like atoms of a non-metal or metalloid to those atoms.", "The remaining notes are on the crystal's structure and ground state.", "In our tests on oxides and fluorides of Cu or Ag that is beyond divalent, the gap in r²SCAN was typically 45 to 65% narrower than HSE06's, which may itself be too wide."], "caution": "The crystal's structure or ground state is in some doubt; see the notes after the results.", "structure": {"cell": {"a": 5.5, "c": 10.569}, "sites": [["Ag", "4d", 0, 0.5, 0.25], ["Ca", "2a", 0, 0, 0], ["F", "16k", 0.1873, 0.3293, 0.6243]], "relaxed_in": "r²SCAN", "starting_structure": "a calculated one from the Open Quantum Materials Database"}, "values": {"mean_charges_e": {"Ag": 1.55, "Ca": 1.72, "F": -0.6}, "mean_basin_volumes_Å3": {"Ag": 13.8, "Ca": 11.4, "F": 14.6}}, "ground_state": {"method": "r²SCAN", "program": "our DFT code", "energy_above_hull_meV_per_atom": 6, "magnetic_order": "none"}, "notes_on_the_results": {"notes": ["The basins leave out 3% of the cell, where the density is under 0.001 electrons per bohr³.", "The remaining notes are on the crystal's structure and ground state.", "The crystal lies 6 meV per atom above another structure of this formula, one built by analogy with a form of HgAu₂F₈, in space group P4/mcc."]}, "run_times": {"this_property": ["Our DFT code, r²SCAN single point with Bader charges (11 atoms, 245 k-points): 12 s on 4 vCPUs (AMD EPYC)."]}}